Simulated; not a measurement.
{"formula": "Zr2Al3C4", "space_group": "P6_3/mmc", "property": "plasma frequency and Fermi velocity", "method": {"name": "r²SCAN", "program": "The DFT code and BoltzTraP2 26.3.1", "known_error": "In our tests on 28 metals, its plasma frequencies missed the measured ones by 13% in the median and were mostly too high, most of all in the magnets Fe and FeSn, at 1.7 and 2.6 times the measured."}, "notes": ["BoltzTraP2 interpolated the bands from 9576 irreducible k-points. The sums over the Fermi surface are at 300 K, without spin–orbit coupling. The plasma frequency is Drude's, unscreened. All electrons are taken to have one mean free path λ, which isn't calculated. Correlations that make electrons heavier are left out."], "values": {"plasma_frequency_eV": 3.79, "rms_fermi_velocity_1e5_m_per_s": 7.96, "resistivity_times_mean_free_path_1e-16_ohm_m2": 27.2, "lowest_plasma_frequency_eV": 0.67, "highest_plasma_frequency_eV": 4.62, "resistivity_times_mean_free_path_along_best_axis_1e-16_ohm_m2": 18.4, "resistivity_times_mean_free_path_along_worst_axis_1e-16_ohm_m2": 836}, "structure": {"cell": {"a": 3.349, "c": 22.228}, "sites": [["Zr", "4f", "1/3", "2/3", 0.5587], ["Al", "2c", "1/3", "2/3", 0.25], ["Al", "4e", 0, 0, 0.1597], ["C", "2a", 0, 0, 0], ["C", "2b", 0, 0, 0.25], ["C", "4f", "1/3", "2/3", 0.1289]], "relaxed_in": "r²SCAN", "starting_structure": "a calculated one from the Materials Project"}, "ground_state": {"method": "r²SCAN", "program": "dft", "energy_above_hull_meV_per_atom": 0, "magnetic_order": "none"}, "notes_on_the_results": {"notes": ["The plasma frequency is 4.62 eV in the ab plane and 0.67 along c, with a root mean square of 3.79.", "The resistivity times λ is 18.4 × 10⁻¹⁶ Ω m² in the ab plane and 836 along c, with a harmonic mean of 27.2.", "These figures aren't quite converged: between the two densest k-meshes that were used, the lowest, the middle and the highest plasma frequency differ by 0.06, 0.00 and 0.00 eV."]}, "run_times": {"this_property": ["r²SCAN single point with band energies, 20 runs (18 atoms, 288 k-points): from 6 s (bands at 48 k-points) to 41 s (bands at 1,596 k-points) on 16 vCPUs (AMD EPYC), summing to 7.8 min.", "BoltzTraP2, band interpolation and Boltzmann transport, 5 runs (18 atoms, 2 bands): from 4 s (88 irreducible k-points) to 18 s (1,355 irreducible k-points) on 4 vCPUs (AMD EPYC), summing to 37 s.", "BoltzTraP2, band interpolation and Boltzmann transport, 2 runs (18 atoms, 2 bands): 69 s (3,731 irreducible k-points) and 11 min (9,576 irreducible k-points) on 32 vCPUs (Intel Xeon).", "Together these used 8.8 vCPU-hours."]}}